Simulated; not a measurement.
{"formula": "Ni3Rh3Zn", "space_group": "R-3", "property": "Bader charges", "method": {"name": "r²SCAN, with Bader's analysis of the density", "program": "our DFT code", "known_error": "In our tests on over 100 crystals, our DFT code's and VASP's mean charges of an element differed by 0.01 e in the median, and by about 0.3 e at most, in perchlorates, where our DFT code's match a calculation with all the electrons."}, "notes": ["A Bader charge is not an oxidation state: in a salt it's usually smaller, and in an alloy it also counts how the atoms share the space.", "Our own script averages the atoms' charges, and gives any maximum of the density on a bond between two like atoms of a non-metal or metalloid to those atoms.", "Electrons between the atoms, as in an electride, count as an atom's unless the density has a maximum there.", "The remaining notes are on the crystal's structure and ground state.", "r²SCAN can give a metal moments that are too large, or that the real one lacks, and can choose the wrong order."], "values": {"mean_charges_e": {"Ni": 0.1, "Rh": -0.23, "Zn": 0.41}, "mean_basin_volumes_Å3": {"Ni": 10.9, "Rh": 14.6, "Zn": 10.6}}, "structure": {"cell": {"a": 6.875, "c": 12.783}, "sites": [["Ni", "18f", 0.0439, 0.2296, 0.4185], ["Rh", "18f", 0.0447, 0.2455, 0.9166], ["Zn", "6c", 0, 0, 0.2541]], "relaxed_in": "r²SCAN", "starting_structure": "a calculated one from the Alexandria database"}, "ground_state": {"method": "r²SCAN", "program": "our DFT code", "energy_above_hull_meV_per_atom": 69, "magnetic_order": "ferromagnetic"}, "run_times": {"this_property": ["Our DFT code, r²SCAN single point with Bader charges (14 atoms, 588 k-points, spin-polarised): 71 s on 16 vCPUs (Intel Xeon)."]}}